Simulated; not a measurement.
{"formula": "Li3TaO4", "space_group": "P2/c", "property": "elastic stiffness", "method": {"name": "r²SCAN, from the stresses under strains of about 1% with the atoms relaxed, at 0 K", "program": "dft", "known_error": "In our tests of r²SCAN on semiconductors and insulators without moments, the bulk modulus was typically 6% from the measured one (167 crystals), and the shear modulus 4%, mostly too high (57)."}, "notes": ["The constants are the independent ones, in Voigt's notation, with x along a and y in the plane of a and b.", "The first three moduli are a polycrystal's, as Hill's means of Reuss's and Voigt's bounds, and they give the sound speeds and the Debye temperature. The hydrostatic bulk modulus is a single crystal's, in the limit of zero pressure. The minimum conductivity is Cahill's estimate of what vibrations alone would carry in the same solid fully disordered, at high temperature, and isn't the crystal's.", "An elastically stable crystal can still have unstable vibrations.", "The values leave out spin–orbit coupling.", "The remaining notes are on the crystal's structure and ground state.", "A crystal with this formula and space group has been made, but this one began from another, predicted structure, and needn't have the same arrangement of atoms.", "In a wide-gap oxide of Ti, V, Nb, Ta, Mo or W, the gap in r²SCAN is typically 0 to 15% below the measured edge of absorption, by our tests."], "structure": {"cell": {"a": 5.106, "b": 6.03, "c": 5.107, "beta": 108.66}, "sites": [["Li", "2e", 0, 0.082, 0.25], ["Li", "2e", 0, 0.6318, 0.25], ["Li", "2f", 0.5, 0.8753, 0.25], ["Ta", "2f", 0.5, 0.3444, 0.25], ["O", "4g", 0.2569, 0.1366, 0.019], ["O", "4g", 0.276, 0.3921, 0.4997]], "relaxed_in": "r²SCAN", "starting_structure": "a calculated one from the Open Quantum Materials Database"}, "values": {"bulk_modulus_GPa": 101, "shear_modulus_GPa": 61.5, "young_modulus_GPa": 153, "poisson_ratio": 0.25, "elastically_stable": true, "elastic_constants_GPa": {"C11": 177, "C12": 54.6, "C13": 37.5, "C22": 195, "C23": 47.7, "C33": 271, "C44": 62.2, "C55": 55.6, "C66": 65.2, "C15": 27.9, "C25": -32.2, "C35": -16.4, "C46": -29.3}, "density_g_per_cm3": 5.92, "hydrostatic_bulk_modulus_GPa": 99.9, "bulk_modulus_bounds_GPa": [99.9, 103], "shear_modulus_bounds_GPa": [52.8, 70.2], "universal_anisotropy_index": 1.7, "bulk_over_shear_modulus": 1.65, "young_moduli_along_x_y_z_GPa": [131, 144, 251], "linear_compressibilities_along_x_y_z_per_TPa": [3.86, 3.56, 2.58], "longitudinal_sound_speed_km_per_s": 5.56, "transverse_sound_speed_km_per_s": 3.22, "mean_sound_speed_km_per_s": 3.58, "debye_temperature_K": 506, "minimum_lattice_thermal_conductivity_W_per_m_K": 1.5}, "ground_state": {"method": "r²SCAN", "program": "dft", "energy_above_hull_meV_per_atom": 0, "magnetic_order": "none"}, "run_times": {"this_property": ["r²SCAN relaxation in a fixed cell for the elastic constants, 9 runs (16 atoms, 128 k-points): from 8 s (2 steps) to 15 s (6 steps) on 16 vCPUs (AMD EPYC), summing to 1.8 min."]}}